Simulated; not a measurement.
{"formula": "BaSbSe2F", "space_group": "P-1", "property": "refractive index and optical absorption", "method": {"name": "r²SCAN+rVV10 by independent particles, moved to HSE06's gap, without excitons, local fields, phonons or spin–orbit coupling", "program": "dft", "known_error": "In our tests on 54 crystals with direct gaps over 1.2 eV, it missed the refractive index measured below the gap by 3% on average, while Abbe numbers were about a quarter too high, and absorption near the edge was often only half the measured."}, "notes": ["Local fields would lower the index and the absorption most for light polarised perpendicular to its layers. In our tests on four layered semiconductors, that index less the one within the layers was 0.2 to 0.6 too high, so a large birefringence may be half the real one, and a small one many times too small or of the wrong sign. If p, d or f levels of Sb form a band edge, spin–orbit coupling mixes them, which can brighten a weak or forbidden transition, though not one that parity forbids, and can shrink the spread between polarisations.", "The onsets share the error of HSE06's gap. In our tests on 150 semiconductors to which it gave 1 to 4 eV, HSE06 missed the measured gap by 0.3 eV on average, and was up to about 1 eV too narrow in ionic ones.", "Coordinates of k are in the reciprocal axes of the conventional cell.", "The remaining notes are on the crystal's structure and ground state.", "The gap in r²SCAN+rVV10 is typically 20 to 30% too narrow, by our tests."], "caution": "Some of these results are doubtful; see the notes after them.", "values": {"refractive_index_at_long_wavelengths": 2.54, "electronic_permittivity": 6.47, "refractive_index_at_589_nm": 2.99, "refractive_index_at_589_nm_by_polarisation": {"at 17° from c": 2.68, "along b": 2.95, "at 12° from a": 3.3}, "birefringence_at_long_wavelengths": 0.326, "birefringence_at_589_nm": 0.614, "abbe_number": null, "onset_of_direct_absorption_at_1_per_μm_eV": 2.16, "onset_above_band_gap_eV": 0.28, "onset_of_direct_absorption_at_10_per_μm_eV": 2.44, "direct_absorption_at_589_nm_per_μm": 0, "efficiency_of_an_ideal_solar_cell_0.5_μm_thick_by_direct_absorption_percent": 16.5}, "structure": {"cell": {"a": 6.23, "b": 6.332, "c": 13.815, "alpha": 94.9, "beta": 85.35, "gamma": 90.18}, "sites": [["Ba", "2i", 0.228, 0.0154, 0.1065], ["Ba", "2i", 0.272, 0.4761, 0.8923], ["Sb", "2i", 0.2649, -0.0307, 0.6255], ["Sb", "2i", 0.2303, 0.621, 0.3747], ["Se", "2i", 0.1628, 1.0301, 0.3716], ["Se", "2i", 0.2124, 0.5282, 0.1956], ["Se", "2i", 0.2886, 0.957, 0.8055], ["Se", "2i", 0.3446, 0.3747, 0.6176], ["F", "2i", -0.0003, 0.746, 0.9982], ["F", "2i", 0.4999, 0.2489, 0.0016]], "relaxed_in": "r²SCAN+rVV10", "starting_structure": "a calculated one from the Alexandria database"}, "ground_state": {"method": "r²SCAN+rVV10", "program": "dft", "energy_above_hull_meV_per_atom": 0, "magnetic_order": "none"}, "notes_on_the_results": {"notes": ["Every transition is moved up by 0.44 eV, which makes the least direct gap 2.11 eV, as in HSE06. The band gap in HSE06 is 1.88 eV, and without phonons nothing is absorbed between the two.", "The transition across r²SCAN+rVV10's least direct gap, at a point near k = (0.08, −0.48, 0.01), is forbidden or nearly so: its Kane energy 2|p|²/m is under 0.01 eV. The first transition at that point whose mean Kane energy is 1 eV or more lies 1.66 eV higher.", "Some polarisation reaches 1 per μm at 2.14 eV, and at 2.27 eV all of them do, a spread of 0.13 eV. The first polarisation lies at 16° from b and the last at 17° from c, 77° apart.", "Up to 9 eV, the mean ε₂, smoothed by 0.1 eV, has peaks of 7.5 at 4.4 eV and 7.0 at 6.7 eV.", "The mean index rises by 0.2961 from 656 to 486 nm, for an Abbe number of 6.7, which doesn't count, since the crystal absorbs at or near those wavelengths.", "Sunlight (AM1.5G) offers 17.4 mA/cm² above the band gap of 1.88 eV, of which a film 500 nm thick on a mirror, with no reflection at its front, absorbs 11.4 by direct transitions. With only the radiative loss of a perfect absorber with that gap, a film's efficiency would be 16.5%.", "Spin–orbit coupling, which is left out, narrows the least direct gap by 0.08 eV, and may move the onsets by as much. The absorption at 589 nm could then be much stronger.", "The remaining notes are on the crystal's structure and ground state.", "The crystal's relaxation moved far from the starting structure."]}, "run_times": {"this_property": ["HSE06 single point with band energies (20 atoms, 24 k-points, bands at 9 k-points): 43 s on 32 vCPUs (AMD EPYC).", "r²SCAN+rVV10 single point with independent-particle optics (20 atoms, 32 k-points, 16-point k-mesh for the optics, 245 bands, k·p interpolation between the k-points): 48 s on 16 vCPUs (AMD EPYC).", "r²SCAN+rVV10 single point with independent-particle optics (20 atoms, 32 k-points, 1 k-point for the optics, 56 empty bands): 29 s on 16 vCPUs (AMD EPYC).", "Together these used 43 vCPU-minutes."]}}